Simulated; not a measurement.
{"formula": "CoNi", "space_group": "Pmmn", "property": "plasma frequency and Fermi velocity", "method": {"name": "r²SCAN", "program": "The DFT code and BoltzTraP2 26.3.1", "known_error": "In our tests on 28 metals, its plasma frequencies missed the measured ones by 13% in the median and were mostly too high, most of all in the magnets Fe and FeSn, at 1.7 and 2.6 times the measured."}, "notes": ["BoltzTraP2 interpolated the bands from 13442 irreducible k-points. The sums over the Fermi surface are at 300 K, without spin–orbit coupling. The plasma frequency is Drude's, unscreened. All electrons are taken to have one mean free path λ, which isn't calculated. Correlations that make electrons heavier are left out.", "These are the figures of the magnetic order that is given, and can change much with that order.", "The remaining notes are on the crystal's structure and ground state.", "r²SCAN puts the magnetic metals Cr, Fe and Co too low in energy beside many of their compounds, so one that has been made can seem unstable, most of all where that element is among its competing phases.", "r²SCAN can give a metal moments that are too large, or that the real one lacks, and can choose the wrong order."], "structure": {"origin_choice": 2, "cell": {"a": 4.008, "b": 7.489, "c": 4.233}, "sites": [["Co", "2a", 0.25, 0.25, 0.0762], ["Co", "4e", 0.25, 0.081, 0.5758], ["Ni", "2b", 0.25, 0.75, 0.5795], ["Ni", "4e", 0.25, 0.583, 0.0759]], "relaxed_in": "r²SCAN", "starting_structure": "a calculated one from the Alexandria database"}, "values": {"plasma_frequency_eV": 6.2, "rms_fermi_velocity_1e5_m_per_s": 4.9, "resistivity_times_mean_free_path_1e-16_ohm_m2": 9.26, "lowest_plasma_frequency_eV": 6.13, "highest_plasma_frequency_eV": 6.28, "resistivity_times_mean_free_path_along_best_axis_1e-16_ohm_m2": 8.64, "resistivity_times_mean_free_path_along_worst_axis_1e-16_ohm_m2": 9.83, "spin_polarisation_of_current_percent": 80}, "ground_state": {"method": "r²SCAN", "program": "dft", "energy_above_hull_meV_per_atom": 13, "magnetic_order": "ferromagnetic"}, "notes_on_the_results": {"notes": ["The plasma frequency is 6.28 eV along b, 6.20 along c and 6.13 along a, with a root mean square of 6.20.", "The resistivity times λ is 8.64 × 10⁻¹⁶ Ω m² along a, 9.40 along b and 9.83 along c, with a harmonic mean of 9.26.", "The mean plasma frequency is 5.88 eV for the majority spin and 1.97 eV for the minority spin, which add in squares. In these sums the two spins have 0.13 and 0.52 states per eV and atom, with root-mean-square velocities of 10.3 and 1.74 × 10⁵ m/s. With one relaxation time, the current's spin polarisation is 80%, in favour of the majority spin.", "The remaining notes are on the crystal's structure and ground state.", "The crystal lies 13 meV per atom above another structure of this formula, one from our own calculations in space group Pmma."]}, "run_times": {"this_property": ["r²SCAN single point with band energies, 83 runs (12 atoms, 720 k-points, spin-polarised): from 22 s (bands at 288 k-points) to 1.9 min (bands at 300 k-points) on 16 vCPUs, summing to 60 min.", "BoltzTraP2, band interpolation and Boltzmann transport, 4 runs (12 atoms): from 47 s (21 bands, 115 irreducible k-points) to 75 s (24 bands, 1,800 irreducible k-points) on 4 vCPUs (AMD EPYC), summing to 4.0 min.", "BoltzTraP2, band interpolation and Boltzmann transport, 2 runs (12 atoms, 24 bands): 2.2 min (4,896 irreducible k-points) and 14 min (13,442 irreducible k-points) on 32 vCPUs.", "Together these used 25 vCPU-hours."]}}